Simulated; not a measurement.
{"formula": "Li2InAlF6", "space_group": "Imm2", "property": "band gap", "method": {"name": "HSE06, without phonons or spin–orbit coupling, but for the values that name the coupling", "program": "dft"}, "notes": ["Coordinates of k are in the reciprocal axes of the conventional cell."], "structure": {"cell": {"a": 5.709, "b": 7.232, "c": 6.218}, "sites": [["Li", "4d", 0, 0.3041, 0], ["In", "2a", 0, 0, 0.407], ["Al", "2b", 0, 0.5, 0.5], ["F", "2b", 0, 0.5, 0.2091], ["F", "2b", 0, 0.5, 0.7957], ["F", "8e", 0.2243, 0.3228, 0.506]], "relaxed_in": "r²SCAN", "starting_structure": "a calculated one from the Alexandria database"}, "values": {"band_gap_eV": 5.06, "gap_type": "indirect", "valence_top_at": "zone-boundary point k = (0.5, 0.5, 0)", "conduction_bottom_at": "zone-boundary point k = (0, 0.5, 0.5)", "least_direct_gap_eV": 5.36, "least_direct_gap_at": "zone-boundary point k = (0, 0.5, 0.5)", "band_gap_with_spin_orbit_eV": 5.04}, "ground_state": {"method": "r²SCAN", "program": "dft", "energy_above_hull_meV_per_atom": 57, "band_gap_eV": 4.29, "magnetic_order": "none"}, "notes_on_the_results": {"notes": ["The gap with spin–orbit coupling is HSE06's, less the 0.02 eV that the coupling takes from the gap in r²SCAN on this structure."], "on_the_method": {"known_error": "In our tests on ten ionic halides to which it gave 4 to 6 eV, HSE06 was 1.1 to 2.6 eV narrower than the measured band gap."}}, "run_times": {"this_property": ["HSE06 single point with band energies (10 atoms, 45 k-points, bands at 5 k-points): 7 s on 16 vCPUs (AMD EPYC).", "r²SCAN+SOC single point with band energies (10 atoms, 4×4×4 k-mesh, with a search for the band edges over many further k-points): 21 s on 16 vCPUs (Intel Xeon).", "Together these used 7.5 vCPU-minutes.", "Of these, the runs added for a study of the band edges with spin–orbit coupling (methods run: r²SCAN+SOC) used 5.6 vCPU-minutes.", "A calculation may also rest on runs that weren't added for it."]}}